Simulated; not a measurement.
{"material": "amorphous SrTiO₃", "defect": "N in place of O", "method": "These results are calculated by density functional theory, in the hybrid HSE06 unless a key names another functional. The film is modelled by 6 periodic cells, with no surface, which were chosen from 8 for a low energy and a wide gap. First the learned potential PET-MAD-S 1.6 quenched them from the melt at about 60 K/ps, with springs to keep hot anions from pairing. r²SCAN then aged each by keeping whichever of over 100 local disturbances lowered it, and r²SCAN+rVV10 relaxed it to zero stress. Plain r²SCAN then relaxed its atoms once more. Each site is a random O atom of a cell. The film only relaxes about the defect, and isn't melted or annealed with it, so an impurity that was there during growth may be bonded otherwise. Our plane-wave PAW DFT code relaxed each charge at fixed volume and spin, first in r²SCAN (500 eV) from distorted starts and from the neighbouring charges' structures, and then in HSE06 (450 eV) from the best of those, at Γ. Spin–orbit coupling and zero-point motion are left out. Charged cells have Kumagai and Oba's correction, and vertical levels that of Gake et al., both in our own code, with the film's dielectric constants from perturbation theory in r²SCAN, at Γ in one to three of its cells.", "known_error": "In our tests, mostly on vacancies, H and main-group guests in oxides and nitrides, a site's thermodynamic level in HSE06 moved by 0.05 eV in VASP at the same structures (root mean square), by 0.2 in a cell four times as large, and by 0.2 with 60% more starts, which moved a mean of six sites by 0.1. Most hardly moved, and a few by 1 eV or more. Those starts moved HSE06's vertical levels by 0.4 eV, and formation energies in both HSE06 and r²SCAN by 0.2, apart from two sites in Si₃N₄. Where we compared them, HSE06's gaps of such cells lay from about 1.5 eV under measured ones (SiO₂ and AlN) to about 1 over (Nb₂O₅), so whether a level near an edge is in a real film's gap isn't settled.", "check_against_measurements": "In HSE06, eleven vertical levels in amorphous oxides were 0.9 eV from measured absorption, photoemission and detrapping energies (root mean square), which misses our bar of 0.6, though an absorption also has the attraction that these leave out. The error in a change was 1.2 eV, against 2.1 for predicting none. HSE06's thermodynamic levels in two silicate glasses failed against redox potentials in melts: under 80% of pairs were in order, and changes were worse than predicting none. A melt compensates each charge and these cells don't, and the errors follow the defect's charge, by about 1 eV for each unit.", "definitions": "A level is the Fermi level at which two relaxed charges are equal in energy, whatever barrier lies between them. A vertical level keeps the atoms of its first charge, and has no attraction between electron and hole. Each method's edges are its own highest filled and lowest empty levels of the same cell with nothing added. They can be tail states, and they and the film's own traps can lie on the miscoordinated atoms that a fast quench leaves. U is the level at which a charge gains an electron less that at which it loses one. It is given only at sites where every carrier is on or beside the defect, so its mean needn't be the difference of the mean levels. A carrier counts as spread if under about half of it lies in a sphere of 15 atoms' volume. So small a cell can't hold a shallow, hydrogen-like state. A state with no unpaired electron is spin-restricted. Each method has its own state of each charge, which is the lowest that it found, except that one with a spread carrier has to be 0.7 eV lower to count, and one with a carrier trapped elsewhere 0.5 eV. Charges that weren't tried can be lower, as the film itself can trap further carriers. A bond is any contact within 0.45 Å of the covalent radii's sum that no third atom bridges at over 80°. Formation energies have the Fermi level at the method's own valence edge, and exchange atoms with N₂ molecules and O₂ molecules. They leave out what the glass itself gained, where undoing the defect shows a gain. An atom's spin or share is that in its Voronoi cell.", "charges_tried": ["+1", "0", "−1"], "site": "2 of 6", "place_angstrom": [7.62, 8.98, 4.73], "bonds_of_the_O_that_was_there_in_r2scan": "Ti at 1.79, Sr at 2.61, Sr at 2.62, Sr at 2.64 Å", "the_host_cells_atoms_by_number_of_bonds_in_r2scan": {"O": {"3": 7, "4": 38, "5": 17, "6": 1}, "Sr": {"6": 3, "7": 11, "8": 7}, "Ti": {"5": 13, "6": 8}}, "structure_before_relaxing_made_from_the_r2scan_host": {"lattice_angstrom": [[11.534, 0.091, -0.098], [0.096, 11.229, 0.126], [-0.103, 0.135, 11.488]], "positions_angstrom": {"O1": [8.38, 7.95, 10.13], "O2": [4.61, 2.37, 6.83], "O3": [7.2, 2.28, 3.67], "O4": [6.76, 10.89, 2.74], "O5": [7.69, 5.24, 9.97], "O6": [11.36, -0.36, 6.58], "O7": [10.7, 9.31, 10.95], "O8": [5.67, 4.85, 3.62], "O9": [4.94, 5.02, 6.46], "O10": [11.54, 4.86, 2.62], "O11": [4.14, 9.87, 1.78], "O12": [8.51, 5.2, 7.33], "O13": [3.15, 4.48, 2.19], "O14": [4.56, 5.57, 9.33], "O15": [10.23, 6.51, 8.68], "O16": [1.41, 1.75, 7.36], "O17": [5.02, 7.64, 6.05], "O18": [3.76, 7.0, 0.78], "O19": [5.46, 4.65, 0.82], "O20": [0.33, 8.1, 3.6], "O21": [6.53, 7.17, 8.21], "O22": [9.81, 6.85, 0.97], "O23": [11.4, 7.83, 6.53], "O24": [1.62, 9.09, 1.48], "O25": [8.96, 10.91, 8.82], "O26": [3.19, 9.41, 5.49], "O27": [11.47, 4.99, 6.57], "O28": [4.01, 6.8, 3.72], "O29": [1.6, 4.91, 4.54], "O30": [1.08, 2.58, 1.64], "O31": [8.16, 2.4, 9.45], "O32": [10.43, 3.26, 4.6], "O33": [7.47, 1.26, 6.22], "O34": [4.3, 1.91, 1.58], "O35": [8.81, 4.68, 2.22], "O36": [8.95, 0.12, 3.73], "O37": [-1.6, 1.86, 7.68], "O38": [2.69, 11.01, 11.24], "O39": [9.75, 9.31, 2.16], "O40": [7.08, 6.46, 5.16], "O41": [8.62, 1.1, 1.15], "O42": [3.93, 11.09, 7.53], "O43": [9.85, 6.05, 4.87], "O44": [2.6, 3.55, 10.88], "O45": [1.91, 8.58, 10.61], "O46": [6.22, 7.1, 2.01], "O47": [0.29, 2.51, 9.98], "O48": [0.62, 5.16, 0.01], "O49": [7.99, 9.84, 0.37], "O50": [10.23, 3.5, 0.21], "O51": [2.38, 2.31, 4.07], "O52": [5.19, 2.52, 10.67], "O53": [3.86, 8.23, 8.31], "O54": [6.14, 9.72, 6.91], "O55": [5.38, 0.42, 4.87], "O56": [0.51, 10.89, 3.69], "O57": [8.76, 8.02, 7.04], "O58": [0.46, 11.06, 9.52], "O59": [2.68, 6.05, 7.46], "O60": [5.0, 9.24, 10.86], "O61": [0.21, 11.08, 0.99], "O62": [6.3, 0.81, 8.45], "Sr63": [5.18, 9.21, 3.76], "Sr64": [6.05, 3.64, 8.62], "Sr65": [1.92, 0.25, 5.49], "Sr66": [8.41, 7.09, 3.1], "Sr67": [1.54, 6.69, 1.9], "Sr68": [2.83, 1.34, 9.32], "Sr69": [2.33, 0.44, 1.95], "Sr70": [2.2, 6.3, 9.93], "Sr71": [10.47, 1.81, 2.69], "Sr72": [7.65, 3.33, 0.41], "Sr73": [10.14, 9.52, 5.13], "Sr74": [10.64, 9.05, 8.55], "Sr75": [5.95, 6.85, 10.92], "Sr76": [9.91, 0.92, 10.69], "Sr77": [8.11, 4.1, 5.07], "Sr78": [2.45, 3.83, 6.55], "Sr79": [1.92, 7.34, 5.42], "Sr80": [4.8, 2.63, 3.85], "Sr81": [10.02, 4.0, 8.96], "Sr82": [5.58, 0.08, 0.41], "Sr83": [6.84, 9.65, 9.26], "Ti84": [10.31, 6.44, 6.81], "Ti85": [1.03, 10.15, 11.15], "Ti86": [4.27, 9.33, 6.96], "Ti87": [4.43, 6.47, 7.77], "Ti88": [-0.35, 4.73, 4.76], "Ti89": [0.15, 9.56, 2.52], "Ti90": [4.87, 5.97, 2.19], "Ti91": [7.12, 8.12, 6.22], "Ti92": [3.61, 8.89, 0.33], "Ti93": [4.18, 3.4, 11.87], "Ti94": [9.34, 8.48, 0.13], "Ti95": [5.41, 0.78, 6.79], "Ti96": [8.18, 6.44, 8.71], "Ti97": [11.46, 0.96, 7.76], "Ti98": [0.76, 3.48, 11.42], "Ti99": [7.25, 0.69, 4.36], "Ti100": [10.25, 5.04, 1.25], "Ti101": [8.2, 1.19, 8.06], "Ti102": [8.43, 10.74, 2.06], "Ti103": [5.31, 6.03, 5.0], "Ti104": [1.8, 3.7, 3.04], "N105": [7.62, 8.98, 4.73]}}, "gap_in_hse06_ev": 5.0, "gap_in_r2scan_ev": 3.65, "levels": [{"charges": "+1/0", "above_valence_edge_in_hse06_ev": 2.73, "below_conduction_edge_in_hse06_ev": 2.27, "above_valence_edge_in_r2scan_ev": 1.8}, {"charges": "0/−1", "above_valence_edge_in_hse06_ev": 2.01, "below_conduction_edge_in_hse06_ev": 2.99, "above_valence_edge_in_r2scan_ev": 1.33}, {"charges": "+1/−1", "above_valence_edge_in_hse06_ev": 2.37, "below_conduction_edge_in_hse06_ev": 2.63, "above_valence_edge_in_r2scan_ev": 1.56}], "vertical_levels": [{"from_charge": "0", "to_charge": "+1", "above_valence_edge_in_hse06_ev": 0.35, "below_conduction_edge_in_hse06_ev": 4.65}, {"from_charge": "0", "to_charge": "−1", "above_valence_edge_in_hse06_ev": 3.6, "below_conduction_edge_in_hse06_ev": 1.41}, {"from_charge": "−1", "to_charge": "0", "above_valence_edge_in_hse06_ev": 0.65, "below_conduction_edge_in_hse06_ev": 4.35}], "u_by_charge_in_hse06_ev": {"0": -0.72}, "states_in_hse06": [{"charge": "+1", "unpaired_electrons": 0, "carriers": "on or beside the defect", "lowest_of_the_charges_tried_at_fermi_levels": "below 2.37 eV", "formation_energy_in_hse06_ev": 2.68, "formation_energy_in_r2scan_ev": 3.57, "correction_included_in_hse06_ev": 0.1, "bonds_of_the_added_N": "O at 1.48, Ti at 1.88, Ti at 2.31, Sr at 2.72 Å", "new_bonds_between_anions": ["O54–N105 at 1.48 Å"], "other_minima": [{"uncorrected_energy_over_this_in_hse06_ev": 0.15, "unpaired_electrons": 0}, {"uncorrected_energy_over_this_in_hse06_ev": 0.99, "unpaired_electrons": 2}], "unpaired_electrons_tried_in_either_method": [0, 2], "starts": {"HSE06": 3, "r²SCAN": 13}, "largest_force_ev_per_angstrom": 0.026, "relaxed_positions_of_atoms_that_moved_over_0.15_angstrom": {"O2": [4.49, 2.45, 7.12], "O4": [6.75, 10.77, 2.83], "O9": [5.12, 5.12, 6.45], "O21": [6.63, 7.36, 8.22], "O33": [7.37, 1.45, 6.29], "O35": [8.85, 4.63, 2.06], "O40": [7.08, 6.89, 4.94], "O54": [6.24, 9.87, 6.85], "O55": [5.25, 0.6, 4.98], "O57": [8.88, 7.97, 6.87], "Sr66": [8.45, 6.84, 2.95], "Sr77": [8.13, 3.86, 5.23], "Ti91": [7.12, 8.06, 6.41], "Ti95": [5.35, 0.93, 6.87], "Ti99": [7.18, 0.59, 4.47], "N105": [7.04, 9.76, 5.61]}}, {"charge": "0", "unpaired_electrons": 1, "carriers": "on or beside the defect", "formation_energy_in_hse06_ev": 5.41, "formation_energy_in_r2scan_ev": 5.36, "bonds_of_the_added_N": "Ti at 1.89, Sr at 2.55, Sr at 2.63, Sr at 2.69 Å", "atoms_with_most_spin": [{"atom": "N105", "spin": 0.84}], "other_minima": [{"uncorrected_energy_over_this_in_hse06_ev": 0.07, "unpaired_electrons": 1}, {"uncorrected_energy_over_this_in_hse06_ev": 0.2, "unpaired_electrons": 1}], "unpaired_electrons_tried_in_either_method": [1], "starts": {"HSE06": 3, "r²SCAN": 15}, "largest_force_ev_per_angstrom": 0.04, "relaxed_positions_of_atoms_that_moved_over_0.15_angstrom": {"O2": [4.57, 2.38, 7.02], "O49": [7.96, 9.76, 0.49], "N105": [7.6, 8.85, 4.62]}}, {"charge": "−1", "unpaired_electrons": 0, "lowest_of_the_charges_tried_at_fermi_levels": "above 2.37 eV", "formation_energy_in_hse06_ev": 7.43, "formation_energy_in_r2scan_ev": 6.69, "correction_included_in_hse06_ev": 0.08, "bonds_of_the_added_N": "Ti at 1.73, Ti at 2.50, Sr at 2.61, Sr at 2.67, Sr at 2.70 Å", "unpaired_electrons_tried_in_either_method": [0, 2], "starts": {"HSE06": 1, "r²SCAN": 11}, "largest_force_ev_per_angstrom": 0.012, "relaxed_positions_of_atoms_that_moved_over_0.15_angstrom": {"O2": [4.7, 2.28, 6.72], "O3": [7.27, 2.12, 3.89], "O9": [5.08, 5.02, 6.54], "O14": [4.44, 5.46, 9.28], "O18": [3.82, 7.12, 0.99], "O21": [6.45, 7.15, 8.4], "O23": [11.51, 7.8, 6.68], "O25": [8.87, 10.91, 8.98], "O33": [7.51, 0.93, 6.3], "O44": [2.63, 3.08, 10.98], "O45": [1.88, 8.46, 10.7], "O48": [0.88, 5.1, -0.44], "O50": [10.21, 3.66, 0.22], "O52": [5.33, 2.54, 10.74], "O53": [3.67, 8.16, 8.27], "O54": [6.06, 9.73, 7.05], "O59": [2.71, 5.98, 7.22], "Sr67": [1.46, 6.69, 1.37], "Sr69": [2.31, 0.55, 1.81], "Sr70": [1.41, 6.68, 9.12], "Sr74": [10.44, 9.14, 8.52], "Sr75": [5.76, 6.78, 10.9], "Sr77": [8.1, 4.18, 4.91], "Sr78": [2.58, 3.74, 6.46], "Sr79": [1.94, 7.32, 5.23], "Sr80": [4.89, 2.51, 3.91], "Ti99": [7.31, 0.45, 4.43], "Ti100": [10.13, 5.04, 1.39], "N105": [7.61, 9.21, 4.79]}}]}